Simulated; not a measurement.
{"formula": "YMgCu4", "space_group": "F-43m", "property": "dilute substitutional solute", "of": {"solute": "Al"}, "method": {"name": "r²SCAN supercell, relaxed in a fixed cell and corrected for its strain", "program": "dft", "known_error": "In pure non-magnetic metals, plain r²SCAN missed 22 measured heats of solution by 0.13 eV on average and up to 0.5, 32 changes of volume by 0.6 Å³ and up to 3.8, with transition metals' the worst, and 18 bindings with a vacancy by 0.07 eV and up to 0.2, and all three heats at saturation were 0.3 to 0.7 eV too high; no compound was checked."}, "notes": ["One atom of Al took the place of one of Cu or Mg or Y in a supercell of 48 atoms that repeats every 10.1 Å, and the atoms were relaxed in the fixed cell. Each of three unlike sites was calculated."], "structure": {"cell": {"a": 7.169}, "sites": [["Y", "4a", 0, 0, 0], ["Mg", "4c", 0.25, 0.25, 0.25], ["Cu", "16e", 0.6236, 0.6236, 0.6236]], "relaxed_in": "r²SCAN", "starting_structure": "a calculated one from the Materials Project"}, "values": {"replaces": "Cu", "heat_of_solution_from_its_element_eV": -0.8, "chemical_potential_of_the_replaced_atom_for_that_heat_from_its_element_eV": -0.24, "heat_of_solution_at_saturation_eV": 0.02, "change_of_volume_Å3_per_solute_atom": 4.4}, "ground_state": {"method": "r²SCAN", "program": "dft", "energy_above_hull_meV_per_atom": 0, "magnetic_order": "none"}, "notes_on_the_results": {"notes": ["Its heat of solution on Cu is −0.80 eV, counted from fcc Al (space group Fm-3m), so dissolving it gives off heat. That is for the growth of the host that favours the solute most, with a chemical potential, counted from the element at 0 K, of −0.24 eV for Cu, in equilibrium with solid Y₂MgCu₂ from the Materials Project and solid Y₅Mg₁₃Cu₅ from the Materials Project. The heat would be −0.60 eV on Mg and 0.16 eV on Y, in the growth that favours each. So those differences needn't be site preferences. The Al prefers the site of Cu to that of Mg by 0.46 eV where the host is grown poorest in Cu, the site of Cu to that of Mg by 0.10 eV where it is poorest in Mg, and the site of Cu to that of Mg by 0.19 eV where it is poorest in Y. At saturation the heat on Cu is 0.02 eV, with chemical potentials, counted from the elements at 0 K, of −0.79 eV for Al and −0.22 eV for Cu, in equilibrium with solid YCu₃Al₂ (structure by analogy), solid Mg₂Cu from the Materials Project and solid YCuAl from the Materials Project. That heat depends on how stable solid YCu₃Al₂ really is, for which only a predicted structure was used. With little or no cost even then, it may dissolve far beyond the dilute limit, or form a compound that isn't listed.", "With the Al on Cu, relaxing moves the nearest atoms: 6 Cu by 0.01 Å outwards on average; 3 Mg by under 0.01 Å; 3 Y by 0.09 Å outwards. The Al stays on the site, and as nearest neighbours has 6 Cu at 2.52 to 2.55 Å, 3 Mg at 2.97 Å and 3 Y at 3.07 Å. By the cell's stress and the host's bulk modulus, each atom of Al would swell the crystal by 4.4 Å³, or 29% of a mean atom's volume. This state has no moments, and no run started with one on the solute.", "On Mg the Al would change the volume by −4.1 Å³, and has 12 Cu at 2.95 Å and 4 Y at 3.10 Å. On Y it would change the volume by −11.4 Å³, and has 12 Cu at 2.92 Å and 4 Mg at 2.95 Å.", "No site between the atoms was calculated. Each cell was relaxed again after the Al had been pushed 0.3 Å off its place, so that no symmetry could hold it. That gained no more than 0.02 eV. A lower form may still have been missed. Zero-point motion and the entropy of vibrations are left out."]}, "run_times": {"this_property": ["Choice of a supercell: 3 s on 16 vCPUs (AMD EPYC).", "r²SCAN single point, 3 runs (6 atoms, 12×12×12 k-mesh): 17 to 19 s each on 4 vCPUs (Intel Xeon), summing to 53 s.", "r²SCAN single point, 6 runs (48 atoms): from 39 s (3×3×3 k-mesh, spin-polarised) to 2.2 min (6×6×6 k-mesh) on 16 vCPUs (Intel Xeon), summing to 7.4 min.", "r²SCAN relaxation in a fixed cell, 9 runs (48 atoms, 3×3×3 k-mesh): from 13 s (3 steps) to 3.1 min (5 steps) on 16 vCPUs (Intel Xeon), summing to 9.8 min.", "Together these used 4.7 vCPU-hours.", "Its runs, timed or not, include those on the perfect crystal, but not any shared ones behind its elements' energies and its competing phases."]}}